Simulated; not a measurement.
{"formula": "Ca2Pd5Au4", "space_group": "Fmmm", "property": "optical response and colour of a metal", "method": {"name": "r²SCAN", "program": "dft", "known_error": "In our tests on 21 metals, its reflectance near 633 nm missed the measured one by 4 percentage points in the median, but by 19 to 28 in copper, TiN and AuAl₂, and in an earlier test by 38 in VN."}, "notes": ["The spectrum is that of independent particles, without local fields or spin–orbit coupling. The free electrons' damping isn't calculated, but taken as 0.1 eV. The transitions between bands are smeared by 0.1 eV, and their lifetimes, which would smooth peaks and dips, are left out.", "A reflectance is a flat surface's at normal incidence, and the colour is that of its mirror reflection in daylight. They and ε are means over polarisations. The film is free-standing and has that mean ε, and the sunlight is AM1.5G. The sphere is far smaller than the wavelength, and a value for a range is a mean over photon energy.", "r²SCAN puts the filled d bands of Au too high, so any transitions from them begin too low, in a true metal by some tenths of an eV.", "The lowest plasmon is taken as the first energy at which ε₁ rises through zero with an ε₂ under 2, or under 5 if that zero is sharp. The strongest peak of energy loss can lie far higher."], "structure": {"cell": {"a": 5.463, "b": 9.123, "c": 17.69}, "sites": [["Ca", "8i", 0, 0, 0.374], ["Pd", "4a", 0, 0, 0], ["Pd", "8e", 0.25, 0.25, 0], ["Pd", "8f", 0.25, 0.25, 0.25], ["Au", "16m", 0, 0.1629, 0.1282]], "relaxed_in": "r²SCAN", "starting_structure": "a calculated one from the Alexandria database"}, "values": {"unscreened_plasma_energy_of_free_electrons_eV": 4.06, "least_unscreened_plasma_energy_over_polarisations_eV": 3.15, "polarisation_of_plasmon_and_onset": "along c", "lowest_plasmon_eV": 7.48, "interband_onset_eV": null, "reflectance_percent": {"450 nm": 52, "550 nm": 55, "633 nm": 55, "650 nm": 56}, "permittivity_at_633_nm": {"ε1": -3.5, "ε2": 16}, "interband_ε2": {"0.5 eV": 42, "0.75 eV": 35, "1 eV": 30, "1.25 eV": 25, "1.5 eV": 22, "2 eV": 15, "3 eV": 8.8, "5 eV": 5.0}, "plasmonic_quality_−ε1/ε2_at_633_nm": 0.22, "colour_CIELAB": {"L*": 79, "a*": -1, "b*": 3, "C*": 3}, "sunlight_absorbed_by_an_opaque_piece_percent": 42, "daylight_through_a_10_nm_film_percent": 30, "width_of_hyperbolic_range_eV": 0.0, "absorption_of_a_small_sphere_in_water_um2_per_um3": {"400 to 700 nm": 20, "700 to 1350 nm": 5.7}, "mean_interband_ε2_from_800_to_2500_nm": 30}, "ground_state": {"method": "r²SCAN", "program": "dft", "energy_above_hull_meV_per_atom": 96, "magnetic_order": "none"}, "notes_on_the_results": {"notes": ["The free electrons' plasma energy is 4.06 eV (3.8 along a, 3.1 along b and 5.0 along c). The plasmon is given for light polarised along c, where the crystal conducts best. With the transitions between bands, the lowest plasmon lies at 7.48 eV, where that polarisation's ε₁ rises through zero and ε₂, with the free electrons' part, is 1.5. By axis, the lowest plasmons are: none under 8 eV (a zero at 5.51 eV is too damped) along a, none under 8 eV (a zero at 0.68 eV is too damped) along b and 7.48 eV along c.", "For light polarised along c, the ε₂ of the transitions between bands is already over 1 at 0.3 eV, the lowest energy that is looked at, so no onset is given. A clear window, in which it stays under 1 just above the plasmon, is looked for only where the plasmon lies under 5 eV.", "At 633 nm, by axis, ε is −1.7 + 17i along a, 4.0 + 15i along b and −13 + 16i along c. Depending on the polarisation, it reflects 53% along a, 45% along b and 69% along c, a contrast of 24 points.", "The absorption of a small sphere of it in water has no strong, clear peak between 0.5 and 5 eV, but rises to 78 μm² per μm³ by 5 eV. The sphere's plasmon needs ε₁ near −3.5 and a small ε₂.", "From 0.68 eV to 2.37 eV, ε₁ is negative for one polarisation and positive for another, and that is the widest of several such stretches. But to count as hyperbolic it has to be larger in size than ε₂ in both, and no such range is 0.05 eV wide. Within that stretch it comes nearest at 1.92 eV, where ε is −1.7 + 17i along a, 4.0 + 14i along b and −13 + 17i along c."]}, "run_times": {"this_property": ["r²SCAN single point with independent-particle optics (11 atoms, 288 k-points, 144-point k-mesh for the optics, 193 bands, k·p interpolation between the k-points): 4.2 min on 4 vCPUs (Intel Xeon)."]}}